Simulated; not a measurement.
{"material": "amorphous Ti₀.₆Ca₀.₄O₁.₆ on monolayer WSe₂", "family": "amorphous insulators on monolayer channels", "design": {"channel": "WSe2", "host": "Ti", "guest": "Ca", "share": 0.4, "nitrogen": 0}, "what": "one cell of amorphous Ti₀.₆Ca₀.₄O₁.₆", "formula": "Ca16Ti24O64", "method": "Quenched from the melt with the learned potential PET-MAD, which also gave the vibrations, and relaxed with its cell in r²SCAN (our DFT code). The gap with vibrations is from one snapshot, so its difference from the gap at rest is noisy. A gap is at Γ. It passes over one filled level for every 20 anions, and up to as many empty ones that are spread over fewer than ten atoms. The optical permittivity is from r²SCAN in VASP.", "check_against_measurements": {"summary": "This method failed its check, against 20 barriers for holes by photoemission on MoS₂ and WS₂ of one or more layers. A change of insulator was 1.31 eV off (root mean square), where 0.5 was allowed and predicting no change gives 1.28. The values were 1.0 eV off, and the worst, one each of TiO₂ and ZnO, 2.5 eV. Three changes of channel on silica were 0.95 eV off, against 0.57. Six conduction edges by internal photoemission were from 0.4 eV too low to 1.4 eV too high. These figures are from before hydrogen was tethered to the anions in the melt. The channel's gap, which the barrier for electrons subtracts, is unchecked, as are the density, the permittivity and the bonds.", "properties": {}}, "caveats": ["By our own rule, a cell is partly crystallised if its cations' strongest Bragg peak is over half a perfect crystal's. Glassy ones have 0.15 to 0.4 of it, and some lie between.", "The hybrid's gaps of these glasses can miss those of real films by about 2 eV either way. Silica's is 9.9 eV against a measured 8.9 (Afanas'ev and Stesmans, 2000)."], "quench_ps": 14.4, "partly_crystallised": false, "density_g_cm3": 3.229, "optical_permittivity_zz": 3.857, "gap_ev": {"r2scan": 3.631, "hse06": 4.868, "dielectric_dependent_pbe0": 5.73, "dielectric_dependent_pbe0_with_vibrations": 5.415}, "cations": {"Ca": {"anions_around": 5.875, "median_bond_angstrom": 2.364}, "Ti": {"anions_around": 5.25, "median_bond_angstrom": 1.921}}, "largest_force_left_ev_angstrom": 0.049, "structure_from_learned_potential": {"lattice_angstrom": [[11.303, 0.0, 0.0], [0.0, 11.303, 0.0], [0.0, 0.0, 11.303]], "sites_fractional": [["O", 0.3678, 0.7621, 0.2459], ["O", 0.4693, 0.376, 0.8579], ["Ti", 0.087, 0.9458, 0.9757], ["O", 0.1108, 0.0734, 0.0878], ["Ca", 0.9585, 0.1598, 0.1931], ["Ti", 0.3601, 0.9464, 0.8259], ["O", 0.4375, 0.7198, 0.4737], ["O", 0.7442, 0.3315, 0.1686], ["Ti", 0.622, 0.6887, 0.1462], ["O", 0.2535, 0.5101, 0.8684], ["O", 0.6692, 0.7436, 0.5593], ["Ti", 0.8916, 0.267, 0.7742], ["Ti", 0.782, 0.0928, 0.9798], ["O", 0.0353, 0.3218, 0.7802], ["O", 0.2875, 0.3407, 0.6622], ["Ti", 0.4736, 0.2272, 0.9468], ["Ca", 0.1569, 0.6852, 0.8821], ["O", 0.6266, 0.9899, 0.6459], ["Ti", 0.3535, 0.792, 0.0704], ["O", 0.0514, 0.8827, 0.8112], ["Ti", 0.2389, 0.2825, 0.5193], ["Ti", 0.2719, 0.1144, 0.0413], ["Ca", 0.9163, 0.6987, 0.1125], ["Ca", 0.1861, 0.197, 0.7756], ["O", 0.7035, 0.2122, 0.7182], ["Ti", 0.1481, 0.4436, 0.3042], ["O", 0.6617, 0.4657, 0.9982], ["O", 0.8148, 0.4102, 0.8258], ["Ti", 0.7168, 0.32, 0.5801], ["O", 0.0629, 0.5783, 0.2327], ["O", 0.933, 0.0025, 0.955], ["Ti", 0.468, 0.8333, 0.3698], ["O", 0.3567, 0.9431, 0.4135], ["Ca", 0.9472, 0.1282, 0.5109], ["O", 0.7358, 0.7587, 0.0462], ["O", 0.6035, 0.784, 0.2682], ["Ti", 0.6066, 0.432, 0.153], ["Ca", 0.7178, 0.579, 0.4632], ["O", 0.6317, 0.1651, 0.9358], ["O", 0.7659, 0.3826, 0.4146], ["O", 0.9048, 0.4958, 0.0539], ["Ca", 0.5017, 0.756, 0.6763], ["Ca", 0.0187, 0.4621, 0.6257], ["O", 0.219, 0.0305, 0.8858], ["Ca", 0.8812, 0.4545, 0.2557], ["O", 0.1506, 0.1651, 0.5673], ["O", 0.7794, 0.0626, 0.1261], ["Ca", 0.4197, 0.5563, 0.3348], ["O", 0.7119, 0.5694, 0.2252], ["O", 0.5954, 0.9327, 0.4323], ["O", 0.887, 0.8226, 0.2662], ["O", 0.6532, 0.4577, 0.6111], ["Ti", 0.8089, 0.3941, 0.9906], ["Ti", 0.6104, 0.0857, 0.7771], ["O", 0.4251, 0.0783, 0.9943], ["O", 0.8463, 0.8432, 0.683], ["O", 0.9302, 0.098, 0.726], ["O", 0.4396, 0.5712, 0.7092], ["O", 0.738, 0.9685, 0.8666], ["Ti", 0.4298, 0.254, 0.266], ["O", 0.5169, 0.7848, 0.0373], ["O", 0.8124, 0.156, 0.3422], ["O", 0.2912, 0.2536, 0.9583], ["Ti", 0.9585, 0.7286, 0.622], ["Ca", 0.6269, 0.5063, 0.802], ["O", 0.9008, 0.609, 0.5355], ["O", 0.0613, 0.6447, 0.7072], ["O", 0.6272, 0.22, 0.4897], ["O", 0.2932, 0.4116, 0.2435], ["O", 0.1338, 0.8236, 0.3107], ["Ti", 0.6378, 0.824, 0.9201], ["O", 0.8699, 0.2322, 0.9568], ["Ca", 0.4825, 0.0809, 0.5088], ["Ca", 0.3331, 0.4583, 0.0464], ["O", 0.5, 0.5654, 0.142], ["Ca", 0.221, 0.0048, 0.2788], ["O", 0.5526, 0.1555, 0.2815], ["Ca", 0.7272, 0.9574, 0.2828], ["O", 0.2531, 0.6582, 0.0862], ["O", 0.0654, 0.8014, 0.0327], ["O", 0.0448, 0.8221, 0.5228], ["Ti", 0.9103, 0.9532, 0.7913], ["O", 0.0308, 0.0349, 0.3445], ["O", 0.2333, 0.6056, 0.3725], ["Ti", 0.1903, 0.6898, 0.2456], ["O", 0.0429, 0.3359, 0.2555], ["O", 0.8832, 0.3064, 0.6069], ["O", 0.6405, 0.7084, 0.822], ["O", 0.4866, 0.3137, 0.0944], ["Ti", 0.3575, 0.453, 0.7662], ["O", 0.1394, 0.4007, 0.4662], ["O", 0.3612, 0.2332, 0.4224], ["Ca", 0.2439, 0.8025, 0.5174], ["O", 0.3114, 0.165, 0.194], ["O", 0.2805, 0.9287, 0.0978], ["Ti", 0.7149, 0.8907, 0.5524], ["O", 0.5405, 0.3869, 0.3043], ["O", 0.4576, 0.1332, 0.7717], ["O", 0.3186, 0.8068, 0.901], ["Ti", 0.6913, 0.2537, 0.3369], ["O", 0.8435, 0.9432, 0.4644], ["O", 0.5227, 0.9179, 0.8396], ["Ti", 0.9821, 0.8841, 0.3739], ["O", 0.3409, 0.8998, 0.6779]]}, "structure_after_r2scan": {"lattice_angstrom": [[11.386, -0.331, 0.111], [-0.331, 11.04, -0.078], [0.111, -0.078, 11.522]], "sites_fractional": [["O", 0.3643, 0.7561, 0.2537], ["O", 0.4736, 0.3695, 0.8578], ["Ti", 0.0695, 0.9449, 0.9544], ["O", 0.1053, 0.0596, 0.078], ["Ca", 0.964, 0.1466, 0.1916], ["Ti", 0.3611, 0.9459, 0.829], ["O", 0.4341, 0.7166, 0.4794], ["O", 0.7376, 0.3303, 0.1713], ["Ti", 0.6173, 0.6935, 0.145], ["O", 0.2612, 0.5008, 0.876], ["O", 0.6645, 0.7435, 0.5485], ["Ti", 0.8943, 0.2799, 0.763], ["Ti", 0.7757, 0.0995, 0.9765], ["O", 0.0407, 0.3354, 0.7694], ["O", 0.2926, 0.3329, 0.6649], ["Ti", 0.4693, 0.2289, 0.9534], ["Ca", 0.1627, 0.6705, 0.8864], ["O", 0.6254, 0.9837, 0.6476], ["Ti", 0.3501, 0.7926, 0.0759], ["O", 0.0218, 0.8759, 0.7908], ["Ti", 0.2424, 0.2736, 0.5235], ["Ti", 0.2667, 0.1014, 0.0463], ["Ca", 0.9054, 0.7068, 0.1094], ["Ca", 0.1748, 0.1937, 0.7773], ["O", 0.7035, 0.2159, 0.7153], ["Ti", 0.1453, 0.4369, 0.314], ["O", 0.6656, 0.461, 0.995], ["O", 0.8253, 0.4276, 0.8199], ["Ti", 0.719, 0.3174, 0.5776], ["O", 0.0634, 0.5674, 0.2466], ["O", 0.9268, 0.0143, 0.9406], ["Ti", 0.4654, 0.8328, 0.3778], ["O", 0.3555, 0.9367, 0.4273], ["Ca", 0.9544, 0.1419, 0.5011], ["O", 0.7318, 0.7716, 0.0445], ["O", 0.5974, 0.7838, 0.2697], ["Ti", 0.6136, 0.4351, 0.1524], ["Ca", 0.7405, 0.5813, 0.4788], ["O", 0.6259, 0.163, 0.9333], ["O", 0.7709, 0.3883, 0.4105], ["O", 0.9119, 0.5046, 0.0486], ["Ca", 0.5069, 0.7584, 0.6773], ["Ca", 0.0343, 0.4801, 0.6217], ["O", 0.2101, 0.0195, 0.8803], ["Ca", 0.8869, 0.4519, 0.2444], ["O", 0.152, 0.1517, 0.5722], ["O", 0.7787, 0.0619, 0.1187], ["Ca", 0.4184, 0.5567, 0.3362], ["O", 0.7172, 0.5753, 0.2081], ["O", 0.5951, 0.938, 0.4336], ["O", 0.8843, 0.8251, 0.2676], ["O", 0.6603, 0.4558, 0.6132], ["Ti", 0.8132, 0.4039, 0.9774], ["Ti", 0.6046, 0.0829, 0.7766], ["O", 0.4144, 0.0691, 0.9783], ["O", 0.8377, 0.8552, 0.6689], ["O", 0.9302, 0.1108, 0.7168], ["O", 0.4476, 0.5663, 0.7143], ["O", 0.7331, 0.9724, 0.8618], ["Ti", 0.434, 0.2488, 0.2682], ["O", 0.5136, 0.7819, 0.0393], ["O", 0.8113, 0.1584, 0.3348], ["O", 0.2924, 0.2481, 0.9646], ["Ti", 0.9805, 0.7554, 0.6426], ["Ca", 0.6326, 0.505, 0.8005], ["O", 0.9076, 0.6245, 0.5751], ["O", 0.1079, 0.6696, 0.6888], ["O", 0.6263, 0.2176, 0.4854], ["O", 0.2871, 0.4137, 0.248], ["O", 0.126, 0.8194, 0.3085], ["Ti", 0.6329, 0.8251, 0.9223], ["O", 0.8658, 0.2427, 0.9432], ["Ca", 0.4786, 0.0759, 0.5262], ["Ca", 0.3293, 0.4525, 0.0543], ["O", 0.5003, 0.5622, 0.142], ["Ca", 0.232, 0.0039, 0.2971], ["O", 0.5506, 0.1514, 0.2769], ["Ca", 0.7275, 0.9583, 0.2817], ["O", 0.2443, 0.6565, 0.0939], ["O", 0.0547, 0.7972, 0.0092], ["O", 0.0471, 0.839, 0.5231], ["Ti", 0.8917, 0.9643, 0.7796], ["O", 0.038, 0.0402, 0.3421], ["O", 0.2285, 0.603, 0.3872], ["Ti", 0.1933, 0.6862, 0.2579], ["O", 0.0363, 0.3259, 0.2618], ["O", 0.8861, 0.3177, 0.6013], ["O", 0.6404, 0.7097, 0.8224], ["O", 0.4854, 0.3103, 0.0964], ["Ti", 0.3631, 0.4453, 0.7726], ["O", 0.1406, 0.3842, 0.4723], ["O", 0.3586, 0.2224, 0.4215], ["Ca", 0.2416, 0.7796, 0.538], ["O", 0.3086, 0.1636, 0.1912], ["O", 0.2896, 0.9313, 0.1166], ["Ti", 0.7152, 0.895, 0.5468], ["O", 0.5392, 0.3888, 0.3024], ["O", 0.4548, 0.1187, 0.7578], ["O", 0.3163, 0.8066, 0.9146], ["Ti", 0.6932, 0.2547, 0.3339], ["O", 0.8453, 0.952, 0.4587], ["O", 0.5211, 0.9144, 0.8414], ["Ti", 0.9816, 0.8875, 0.3747], ["O", 0.3431, 0.8861, 0.6866]]}, "run_times": ["r²SCAN and HSE06 on the channel in our DFT code, 2 runs (3 to 12 atoms): 24 to 45 s each on 16 vCPUs (AMD EPYC, Intel Xeon).", "melt, quench and vibrations of the glass with PET-MAD, 6 runs (104 atoms): 1,650 to 1,858 s each on 4 vCPUs (AMD EPYC).", "r²SCAN relaxation of the glass in our DFT code, 6 runs (104 atoms): 216 to 1,390 s each on 16 vCPUs (AMD EPYC, Intel Xeon).", "levels of the glass in our DFT code, once with HSE06 and twice with dielectric-dependent PBE0, 6 runs (104 atoms): 281 to 527 s each on 16 vCPUs (AMD EPYC, Intel Xeon).", "melt and quench of the film with PET-MAD, 16 runs (142 atoms): 1,912 to 2,545 s each on 4 vCPUs (AMD EPYC).", "relaxation of the sheet on the film with PET-MAD and D3, 16 runs (178 atoms): 501 to 804 s each on 4 vCPUs (AMD EPYC).", "r²SCAN+rVV10 relaxation of the stack in our DFT code, 16 runs (178 atoms): 92 to 715 s each on 16 vCPUs (AMD EPYC, Intel Xeon)."]}